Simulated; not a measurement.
{"formula": "Ba2Pd6CuGe", "space_group": "C2/m", "property": "plasma frequency and Fermi velocity", "method": {"name": "r²SCAN", "program": "The DFT code and BoltzTraP2 26.3.1", "known_error": "In our tests on 28 metals, its plasma frequencies missed the measured ones by 13% in the median and were mostly too high, most of all in the magnets Fe and FeSn, at 1.7 and 2.6 times the measured."}, "notes": ["BoltzTraP2 interpolated the bands from 746 irreducible k-points. The sums over the Fermi surface are at 300 K, without spin–orbit coupling. The plasma frequency is Drude's, unscreened. All electrons are taken to have one mean free path λ, which isn't calculated. Correlations that make electrons heavier are left out."], "values": {"plasma_frequency_eV": 3.26, "rms_fermi_velocity_1e5_m_per_s": 5.23, "resistivity_times_mean_free_path_1e-16_ohm_m2": 24.9, "lowest_plasma_frequency_eV": 2.88, "highest_plasma_frequency_eV": 3.64, "resistivity_times_mean_free_path_along_best_axis_1e-16_ohm_m2": 19.9, "resistivity_times_mean_free_path_along_worst_axis_1e-16_ohm_m2": 31.8}, "structure": {"cell": {"a": 12.174, "b": 5.615, "c": 8.298, "beta": 131.16}, "sites": [["Ba", "4i", 0.2608, 0, 0.8077], ["Pd", "4i", 0.2493, 0, 0.3853], ["Pd", "8j", 0.0184, 0.2453, 0.2775], ["Cu", "2a", 0, 0, 0], ["Ge", "2d", 0, 0.5, 0.5]], "relaxed_in": "r²SCAN", "starting_structure": "a calculated one from the Alexandria database"}, "ground_state": {"method": "r²SCAN", "program": "dft", "energy_above_hull_meV_per_atom": 61, "magnetic_order": "none"}, "notes_on_the_results": {"notes": ["The plasma frequency is 3.64 eV at 6° from c, 3.21 along b and 2.88 at 6° from the normal to the bc plane, with a root mean square of 3.26. On their own k-mesh, these sums have 0.32 states per eV and atom at the Fermi level.", "The resistivity times λ is 19.9 × 10⁻¹⁶ Ω m² at 3° from c, 25.8 along b and 31.8 at 3° from the normal to the bc plane, with a harmonic mean of 24.9."]}, "run_times": {"this_property": ["r²SCAN single point with band energies, 5 runs (10 atoms, 245 k-points): from 16 s (bands at 106 k-points) to 38 s (bands at 320 k-points) on 16 vCPUs, summing to 2.1 min.", "BoltzTraP2, band interpolation and Boltzmann transport, 3 runs (10 atoms, 3 bands): from 3 s (106 irreducible k-points) to 4 s (746 irreducible k-points) on 4 vCPUs (Intel Xeon), summing to 10 s.", "Together these used 34 vCPU-minutes."]}}